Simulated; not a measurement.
{"formula": "SrY2Mg", "space_group": "P4mm", "property": "Bader charges", "method": {"name": "r²SCAN, with Bader's analysis of the density", "program": "our DFT code", "known_error": "In our tests on over 100 crystals, our DFT code's and VASP's mean charges of an element differed by 0.01 e in the median, and by about 0.3 e at most, in perchlorates, where our DFT code's match a calculation with all the electrons."}, "notes": ["A Bader charge is not an oxidation state: in a salt it's usually smaller, and in an alloy it also counts how the atoms share the space.", "Our own script averages the atoms' charges, and gives any maximum of the density on a bond between two like atoms of a non-metal or metalloid to those atoms.", "Electrons between the atoms, as in an electride, count as an atom's unless the density has a maximum there.", "The remaining notes are on the crystal's structure and ground state.", "r²SCAN can give a metal moments that are too large, or that the real one lacks, and can choose the wrong order."], "caution": "Some of these results are doubtful; see the notes after them.", "values": {"mean_charges_e": {"Sr": 1.02, "Y": null, "Mg": -1.05}, "mean_basin_volumes_Å3": {"Sr": 26.6, "Y": 36.4, "Mg": 38.3}, "electrons_outside_the_atoms_per_formula_unit": null}, "structure": {"cell": {"a": 3.811, "c": 9.677}, "sites": [["Sr", "1a", 0, 0, 0], ["Y", "1a", 0, 0, 0.4452], ["Y", "1b", 0.5, 0.5, 0.6841], ["Mg", "1b", 0.5, 0.5, 0.2486]], "relaxed_in": "r²SCAN", "starting_structure": "a calculated one from the Alexandria database"}, "ground_state": {"method": "r²SCAN", "program": "our DFT code", "energy_above_hull_meV_per_atom": 99, "magnetic_order": "antiferromagnetic", "kind_of_order_is_decided_in_this_method": false}, "notes_on_the_results": {"notes": ["The density has maxima away from the nuclei, whose 0.27 electrons per formula unit belong to no atom.", "Some are so faint that a small change of the density could remove them. Y has +0.14 e with them and about +0.01 without, so its charge is not settled.", "The remaining notes are on the crystal's structure and ground state.", "The magnetic order is undecided, since the lowest states are too close to rank with confidence."]}, "run_times": {"this_property": ["Our DFT code, r²SCAN single point with Bader charges, 2 runs (8 atoms, 784 k-points, spin-polarised): 93 s to 2.5 min each on 16 vCPUs (Intel Xeon)."]}}